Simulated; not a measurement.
{"step": "SiHN(C(CH3)(NCH(CH3)2))(CH(CH3)2)* → iPr-amd* + SiH*", "abbreviations": {"iPr-amd": "N,N'-diisopropylacetamidinate, C8H17N2"}, "face": "Cu(111)", "about": "Part of a network of reactions for the thermal atomic layer deposition of Cu on itself. The slab was cut from the crystal at rev-vdW-DF2's lattice (a = 3.608 Å), and is 6.2 Å thick, with its lowest 50% of atoms held. In rev-vdW-DF2's tests of this slab with Cl, CO and an adatom, a finer k-mesh than the energies' moved an energy of adsorption by up to 0.02 eV (1.4%), a wider cell (where the site was the same) by 0.03 eV (2.2%), and more held layers by 0.04 eV (3.0%), where the percentages are of those energies' mean size.", "method": "Plane-wave PAW DFT in our DFT code. rev-vdW-DF2 made the structures and vibrations, from starts that learned potentials proposed, and r²SCAN+rVV10, optB88-vdW and RPBE are single points on those structures. optB88-vdW is close kin to rev-vdW-DF2, so their agreement shows little, and RPBE has no dispersion, so it binds large fragments too weakly. A star marks what is adsorbed. Each fragment is alone in its cell on a clean face, where a film that grows is crowded and rough. Energies are electronic, with no zero-point energy unless they say so. The slab is Cu100, with its lowest 50 atoms held, in a cell of 1.41 nm² by 25 Å, with a dipole correction. Its k-mesh is 2×2 shifted for structures and 3×3 shifted for energies, which are extrapolated from a Gaussian smearing of 0.2 eV. Each energy had a search for lower electronic states. rev-vdW-DF2's also tested for a magnet, and the other methods have spin only where it found one. Wavenumbers are with the slab held still, so by the reduced mass the stretch of a bond to one of its atoms is too low, by up to about half where that atom is much the lighter. Reactants and products are each at their lowest found, and apart, from runs that aren't among those timed here. Atoms count as bonded within 1.22 times the sum of their covalent radii plus 0.1 Å, and hollows of different stacking aren't told apart.", "search": "The learned potential PET-MAD began 18 scans and 40 guesses with the bonds half made, and refined the lowest, which it also tried at 24 other places. Another learned potential climbed from 32 copies of the lowest tops. DFT tried 3 of the lowest paths, and a lower one may exist. Moves between sites and conformers are taken to be faster than the step. One calculator jumped between all these structures, which is the likely cause of any warning on its trajectory's energy.", "known_errors": ["Against 15 barriers of small molecules on Ru, Rh, Ir and NiAl, derived from measurements (three are those of functionals that match molecular beams, one of them RPBE), the mean absolute error was 0.41 eV (46% of the mean size) in rev-vdW-DF2, 0.50 (55%) in r²SCAN+rVV10, 0.35 (39%) in optB88-vdW and 0.16 (18%) in RPBE. On average rev-vdW-DF2 put the 7 from the gas 0.56 eV (77%) too low, the 5 splittings on the surface 0.29 eV (31%) too low and the 3 recombinations 0.28 eV (22%) too high. In rev-vdW-DF2, 29 differences between them of over 0.2 eV (0.87 on average) were 58% off, and 86% had the right sign. So rev-vdW-DF2 missed our pass mark (0.2 eV and 25%, with differences under 50% off and 85% right in sign). RPBE met it. Trends between faces are barely tested. No measured case had a halogen, a precursor or a large ligand, or was on Mo or a silicide.", "A random 162 steps were searched again on PET-MAD alone, about three times as hard and from another seed. In rev-vdW-DF2 its top was over 0.1 eV lower (about 14% of a typical barrier) in 24, and that much higher in 11. Only 10 of the lower ones were converged saddles that lead to the products, and those were at most 0.5 eV lower.", "As a test of the program alone, VASP made r²SCAN+rVV10 single points on the same structures for 1099 steps of smaller fragments without spin. Its barriers differed from our DFT code's by a mean 0.004 eV (0.6% of their mean size), and by at most 0.03."], "outcome": "The top is a saddle that was converged on DFT's forces, with a negative curvature along its mode. DFT relaxations from its two sides gave the structures before and after it. Those could stop at 0.05 eV/Å, so either may be a shelf and no true minimum.", "top_above_the_reactants_eV": {"rev-vdW-DF2": 0.56, "r²SCAN+rVV10": 0.52, "optB88-vdW": 0.54, "RPBE": 1.02, "range": "0.50 eV, 76% of their mean size (0.04 eV without RPBE)"}, "reaction_energy_eV": {"rev-vdW-DF2": 0.34, "r²SCAN+rVV10": 0.24, "optB88-vdW": 0.32, "RPBE": 0.6, "range": "0.36 eV, 96% of their mean size (0.10 eV without RPBE)", "signs": "agree"}, "rates": {"about": "By transition-state theory, at kT/h over the highest in free energy of the top and the two sides, with no tunnelling, diffusion or count of equivalent paths. Where two fragments meet, a constant is per site, and is to be multiplied by both coverages. The adsorbate's atoms vibrate harmonically on a rigid slab, with imaginary modes and those under 50 cm⁻¹ raised to that, which understates the entropy of what is loosely bound.", "°C": [200, 300, 400], "forward": {"rev-vdW-DF2_zero_point_change_to_the_top_eV": -0.07, "rev-vdW-DF2_prefactor_over_the_top_at_300_°C_per_s": "2.5e+12", "log10_rate_constant_per_s": {"rev-vdW-DF2": [7.1, 8.1, 8.8], "r²SCAN+rVV10": [7.5, 8.4, 9.0], "optB88-vdW": [7.3, 8.2, 8.9], "RPBE": [2.3, 4.1, 5.4], "range": [5.2, 4.3, 3.6], "range_without_RPBE": [0.4, 0.3, 0.2]}}, "backward": {"rev-vdW-DF2_zero_point_change_to_the_top_eV": 0.0, "rev-vdW-DF2_prefactor_over_the_top_at_300_°C_per_s": "1.1e+12", "log10_rate_constant_per_s": {"rev-vdW-DF2": [9.7, 10.1, 10.3], "r²SCAN+rVV10": [9.1, 9.6, 9.9], "optB88-vdW": [9.7, 10.1, 10.3], "RPBE": [7.6, 8.4, 8.9], "range": [2.1, 1.7, 1.4], "range_without_RPBE": [0.6, 0.5, 0.4]}}}, "in_rev-vdW-DF2": {"apart": {"SiHN(C(CH3)(NCH(CH3)2))(CH(CH3)2)*": "N to 1 Cu; Si to 4 Cu; H to 1 Cu", "iPr-amd*": "N to 1 Cu (×2)", "SiH*": "Si to 3 Cu"}, "along_the_path": {"before": {"eV_against_the_top_on_the_structures_mesh": -0.43, "parting_N17–Si18_Å": 1.86, "bonded": "N to 1 Cu; Si to 3 Cu"}, "top": {"eV_against_the_top_on_the_structures_mesh": 0.0, "parting_N17–Si18_Å": 2.7, "bonded": "N to 1 Cu (×2); Si to 4 Cu"}, "after": {"eV_against_the_top_on_the_structures_mesh": -0.05, "parting_N17–Si18_Å": 3.42, "bonded": "N to 1 Cu (×2); Si to 3 Cu"}}, "at_the_top": {"bonds_to_the_slab_Å": {"N6–Cu(s)": [2.0], "N17–Cu(s)": [2.04], "Si18–Cu(s)": [2.22, 2.23, 2.45, 2.68]}, "own_bonds_Å": {"C1–C5": 1.52, "C5–N6": 1.32, "N6–C7": 1.48, "C7–C9": 1.53, "C7–C13": 1.53, "C5–N17": 1.36, "Si18–H19": 1.51, "N17–C20": 1.49, "C20–C22": 1.53, "C20–C26": 1.52}, "bader_charge_e": -0.13, "bader_charges_e": {"C1": 0.02, "C5": 0.99, "N6": -1.1, "C7": 0.33, "C9": 0.02, "C13": 0.02, "N17": -1.07, "Si18": 0.95, "C20": 0.34, "C22": 0.01, "C26": 0.01}, "work_function_eV": {"clean": 5.04, "with_it": 3.97}, "d_band_centre_of_the_bonded_atoms_when_clean_eV": -2.45, "largest_move_of_a_slab_atom_Å": 0.41, "wavenumbers_cm-1": "86i 45 58 61 77 94 107 144 151 155 167 175 206 222 232 240 273 297 322 333 336 382 387 413 433 461 488 496 557 588 674 767 803 860 883 894 900 927 929 986 1004 1019 1082 1104 1117 1121 1152 1162 1259 1277 1292 1318 1330 1337 1346 1348 1353 1368 1395 1412 1415 1420 1421 1430 1431 1444 1448 1465 1485 2054 2683 2814 2867 2929 2931 2948 2959 2965 2975 2990 2992 3009 3010 3016 3017 3018 3148", "structure_Å": "C1 0.00 0.00 4.47; H2 -0.57 -0.83 4.92; H3 -0.40 0.94 4.88; H4 1.03 -0.08 4.80; C5 -0.13 -0.03 2.96; N6 0.95 -0.09 2.19; C7 2.32 -0.20 2.75; H8 2.96 -0.25 1.83; C9 2.63 -1.52 3.46; H10 3.72 -1.61 3.59; H11 2.16 -1.62 4.44; H12 2.29 -2.36 2.83; C13 2.82 1.07 3.45; H14 2.59 1.95 2.83; H15 2.40 1.23 4.45; H16 3.92 1.01 3.55; N17 -1.37 -0.04 2.42; Si18 -1.63 -2.61 1.61; H19 -1.63 -2.78 3.11; C20 -2.47 0.39 3.32; H21 -2.25 0.05 4.34; C22 -2.56 1.92 3.34; H23 -3.30 2.27 4.08; H24 -2.88 2.30 2.35; H25 -1.59 2.39 3.56; C26 -3.83 -0.21 3.00; H27 -4.23 0.17 2.03; H28 -4.56 0.09 3.77; H29 -3.82 -1.31 2.95; Cu(s) 0.93 -0.11 0.19; Cu(s) -1.65 -0.21 0.40; Cu(s) -1.63 -4.52 0.08; Cu(s) -3.08 -2.36 -0.06; Cu(s) -0.18 -2.38 -0.06"}}, "notes": ["Whatever has over nine atoms other than H is in a wider cell than the rest. Each energy is taken against its own cell's clean slab."], "run_times": ["a search for a fragment's poses with the learned potential PET-MAD (129 atoms): 1,172 s on 16 vCPUs (Intel Xeon).", "a search for a step's saddles with the learned potential PET-MAD (129 atoms): 1,672 s on 16 vCPUs (AMD EPYC).", "rev-vdW-DF2 search for a saddle and its ends in our DFT code, with the learned potential PET-MAD choosing the steps (129 atoms): 1,667 s on 16 vCPUs (AMD EPYC).", "rev-vdW-DF2 relaxation of a slab in our DFT code (100 atoms): 52 s on 16 vCPUs (AMD EPYC).", "rev-vdW-DF2 single point on a slab in our DFT code, with a search for lower electronic states, 3 runs (100 to 129 atoms): 39 to 812 s each on 16 vCPUs (AMD EPYC, Intel Xeon).", "r²SCAN+rVV10 single point on a slab in our DFT code, with a search for lower electronic states, 2 runs (100 to 129 atoms): 264 to 398 s each on 16 vCPUs (AMD EPYC).", "optB88-vdW single point on a slab in our DFT code, with a search for lower electronic states, 2 runs (100 to 129 atoms): 117 to 194 s each on 16 vCPUs (AMD EPYC, Intel Xeon).", "RPBE single point on a slab in our DFT code, with a search for lower electronic states, 2 runs (100 to 129 atoms): 118 to 124 s each on 16 vCPUs (AMD EPYC, Intel Xeon).", "searches for saddles and their ends with a learned potential, and not DFT (129 atoms): 24 s on one shared H100.", "rev-vdW-DF2 force constants of an adsorbate by finite differences in our DFT code, 5 runs (129 atoms): 1,356 to 2,494 s each on 16 vCPUs (AMD EPYC, Intel Xeon)."]}